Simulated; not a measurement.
{"formula": "Sc2MnGa5", "space_group": "I4/mmm", "property": "relaxed structure and formation energy", "method": {"name": "r²SCAN", "program": "dft", "known_error": "On magnetic metals in our tests, it missed measured formation enthalpies by 0.08 eV per atom and volumes by 2% on average. Its competing phases and elements may have used any of our builds. Put on one zero, their energies agreed within 0.13 meV per atom in nine of ten, but about one magnetic run in fifty ended in another state."}, "notes": ["A learned potential took the relaxation's first steps, and DFT finished it. No distortion of lower symmetry was looked for, except any that an order of spins or orbitals brings, so the crystal may be unstable against one.", "The hull is built from a list of measured and predicted phases of these elements, in the same method. Most of those were relaxed by a learned potential and then loosely by DFT, which in a few left the potential's cell as it was.", "In our tests the cohesive energies of 22 transition metals missed by 0.4 eV per atom on average, and a compound carries its elements' errors in proportion.", "The states at the Fermi level are averaged over about 0.1 eV.", "A label such as Ga1 counts that element's sites, in the structure's order.", "The formation energy is relative to hcp Sc (ferromagnetic in r²SCAN, unlike the real metal; the moments lower that metal by about 40 meV per Sc atom), antiferromagnetic δ-Mn (lower in r²SCAN than its usual form) and α-Ga.", "Our list of phases has no other structure of this formula, so none was compared.", "r²SCAN can give a metal moments that are too large, or that the real one lacks, and can choose the wrong order."], "structure": {"cell": {"a": 5.793, "c": 8.035}, "sites": [["Sc", "4c", 0, 0.5, 0], ["Mn", "2a", 0, 0, 0], ["Ga", "2b", 0, 0, 0.5], ["Ga", "8f", 0.25, 0.25, 0.25]], "relaxed_in": "r²SCAN", "before_relaxation": {"source": "a calculated one from the Alexandria database", "space_group": "I4/mmm", "cell": {"a": 5.773, "c": 8.141}, "sites": [["Sc", "4c", 0, 0.5, 0], ["Mn", "2a", 0, 0, 0], ["Ga", "2b", 0, 0, 0.5], ["Ga", "8f", 0.25, 0.25, 0.25]]}}, "values": {"formation_energy_eV_per_atom": -0.477, "energy_above_hull_meV_per_atom": 50, "cohesive_energy_eV_per_atom": 3.66, "band_gap_eV": 0.0, "states_at_fermi_level_per_eV_per_atom": 0.41, "unenhanced_sommerfeld_coefficient_mJ_per_K2_per_mol_of_atoms": 0.96, "density_g_per_cm3": 6.08, "volume_Å3_per_atom": 16.86, "magnetic_order": "antiferromagnetic", "kind_of_order_is_decided_in_this_method": true, "net_moment_μB_per_formula_unit": 0.0, "dimensions_of_bonding": 3, "is_polar": false, "nearest_neighbours_Å": {"Ga–Ga": 2.87, "Mn–Ga": 2.87, "Sc–Ga": 2.87}, "neighbours": {"Sc": "10 Ga (8 at 2.87 and 2 at 2.90 Å) and 2 Mn at 2.90 Å [cuboctahedron]", "Mn": "8 Ga at 2.87 Å and 4 Sc at 2.90 Å [cuboctahedron]", "Ga1": "8 Ga at 2.87 Å and 4 Sc at 2.90 Å [cuboctahedron]", "Ga2": "2 Mn at 2.87 Å, 4 Sc at 2.87 Å and 6 Ga (2 at 2.87 and 4 at 2.90 Å) [cuboctahedron]"}, "lowest_mixture_of_other_formulas": [{"formula": "ScGa2", "space_group": "Imma", "share_of_atoms": 0.75, "formation_energy_eV_per_atom": -0.624, "structure_is_from": "the Materials Project"}, {"formula": "MnGa", "space_group": "P4/mmm", "share_of_atoms": 0.25, "formation_energy_eV_per_atom": -0.236, "structure_is_from": "the Materials Project"}], "energy_above_that_mixture_meV_per_atom": 50}, "run_times": {"relaxation_and_ground_state": ["The learned potential PET-OMat, first guess at the structure, which DFT may not use (8 atoms): 6 s on 4 vCPUs (AMD EPYC).", "r²SCAN single point, 5 runs (spin-polarised): from 13 s (8 atoms, 75 k-points) to 43 s (8 atoms, 9×9×9 k-mesh) on 4 vCPUs (Intel Xeon), summing to 2.2 min.", "r²SCAN single point, 2 runs (16 atoms, spin-polarised): 12 s (108 k-points, light settings) and 24 s (360 k-points) on 16 vCPUs (Intel Xeon).", "r²SCAN relaxation, 2 runs (spin-polarised): 9 s (8 atoms, 7×7×7 k-mesh, 5 steps) and 32 s (16 atoms, 150 k-points, 4 steps) on 16 vCPUs (Intel Xeon).", "r²SCAN single point with band energies (16 atoms, 360 k-points, bands at 144 k-points, spin-polarised): 69 s on 16 vCPUs (Intel Xeon).", "Together these used 48 vCPU-minutes."]}}